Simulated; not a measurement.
{"formula": "BaSnS2", "space_group": "P2_1/c", "property": "the band gap in LAK, TASK, mTASK or HLE17, semilocal stand-ins for a hybrid", "method": {"name": "a meta-GGA made for gaps, starting from the crystal as relaxed in r²SCAN+rVV10", "program": "VASP 6.6.1", "settings": {"functional": "LAK"}, "run_in": "LAK", "in_general": "Each meta-GGA is self-consistent on the ground state's structure and magnetic order, without spin–orbit coupling. Against measured gaps, our mean signed errors for s–p semiconductors and for insulators over 4.5 eV were: TASK +0.1 and −0.5 eV, mTASK +0.4 and +0.5, LAK −0.2 and −2.4, HLE17 −0.3 and −1.7, and r²SCAN −0.6 and −2.5. All were low for oxides with empty d shells, and TASK averaged −0.7 in oxides and fluorides. VASP gives the levels, and our own scripts find the band edges. Any check in GPAW calls Libxc through a wrapper of our own for LAK and HLE17, and makes some of its PAW files afresh."}, "structure": {"cell": {"a": 6.102, "b": 12.155, "c": 6.262, "beta": 97.26}, "sites": [["Ba", "4e", 0.063, 0.1188, 0.2594], ["Sn", "4e", 0.4527, 0.6317, 0.6979], ["S", "4e", 0.1311, 0.125, 0.7669], ["S", "4e", 0.4221, 0.6605, 0.1061]], "relaxed_in": "r²SCAN+rVV10", "starting_structure": "a measured one from the Crystallography Open Database"}, "values": {"band_gap_in_LAK_in_eV": 2.19, "excess_of_the_least_direct_gap_over_the_band_gap_in_LAK_in_eV": 0.17}, "notes_on_the_results": {"notes": ["Band gap in LAK, by VASP, on the structure that r²SCAN+rVV10 gave: 2.19 eV, indirect, from a point near k = (0.47, 0, −0.36) to the zone-boundary point k = (0.5, 0, 0). The least direct gap is 2.36 eV, at the zone-boundary point k = (0.5, 0, 0). Here k is in the reciprocal axes of the conventional cell.", "Band gap in r²SCAN+rVV10 itself, by our DFT code in the ground state: 2.02 eV, indirect, from a point near k = (0.46, 0, −0.36) to the zone-boundary point k = (0.5, 0, 0)."]}, "run_times": {"this_calculation": ["VASP, LAK ground state and band-edge search (16 atoms, 20 k-points): 15 min on 16 vCPUs (AMD EPYC)."]}}